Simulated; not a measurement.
{"formula": "VBO4", "space_group": "I-4", "property": "Seebeck coefficient against doping and temperature", "of": {"carriers": "holes"}, "method": {"name": "Boltzmann equation at a constant relaxation time, on HSE06's bands with spin–orbit coupling, as our own script fitted them to its levels and r²SCAN's", "program": "The DFT code and BoltzTraP2 26.3.1", "known_error": "In our only tests with gaps over 1 eV in r²SCAN, on three oxides and TiCoSb, whose gaps reach 2.2 eV, it fell short of all 14 measured coefficients, typically by a third."}, "notes": ["BoltzTraP2 interpolated the bands from 243 k-points that symmetry leaves distinct, and misses further points near the edges by about 1 meV.", "Each mass is that of one parabolic band with as many holes and the same conductivity or Seebeck coefficient.", "The values without an axis are for grains of all orientations side by side.", "While one sign of carrier conducts, the coefficient depends on how the relaxation time changes with energy, and not on its length. The second set of values has scattering in proportion to the density of states, which in doped crystals missed measurements by more, nearly always falling short, and sometimes had the wrong sign.", "Doping only moves the Fermi level in the static crystal's bands, which is crude at 10²¹ per cm³. Phonon drag and polarons are left out, and whether the crystal can be so doped or so heated isn't calculated.", "The remaining notes are on the crystal's structure and ground state.", "In our tests on thirteen oxides of pentavalent V, the gap in r²SCAN was from 13% narrower than the measured one to 30% wider, and more often wider."], "caution": "Some of these results are doubtful; see the notes after them.", "values": {"net_doping_per_cm3": [1e+18, 1e+19, 1e+20, 1e+21], "seebeck_coefficient_microvolt_per_K": {"300 K": [764, 566, 369, 189], "600 K": [851, 653, 455, 259], "900 K": [886, 687, 489, 291]}, "seebeck_coefficient_with_scattering_by_density_of_states_microvolt_per_K": {"300 K": [683, 485, 291, 127], "600 K": [806, 608, 411, 226], "900 K": [864, 666, 468, 275]}, "seebeck_coefficient_by_axis_microvolt_per_K": {"a": {"300 K": [766, 568, 371, 190], "600 K": [852, 654, 456, 260], "900 K": [886, 688, 489, 291]}, "c": {"300 K": [757, 559, 363, 185], "600 K": [849, 650, 452, 258], "900 K": [885, 686, 488, 290]}}, "conductivity_over_relaxation_time_1e18_per_ohm_m_s": {"300 K": [0.0081, 0.081, 0.81, 7.9], "600 K": [0.0076, 0.076, 0.76, 7.5], "900 K": [0.0071, 0.071, 0.71, 7.0]}, "conductivity_over_relaxation_time_by_axis_1e18_per_ohm_m_s": {"a": {"300 K": [0.0092, 0.092, 0.92, 9.1], "600 K": [0.0087, 0.087, 0.87, 8.6], "900 K": [0.0081, 0.081, 0.81, 8.0]}, "c": {"300 K": [0.0059, 0.059, 0.59, 5.6], "600 K": [0.0053, 0.053, 0.53, 5.2], "900 K": [0.0049, 0.049, 0.49, 4.9]}}, "fermi_level_below_the_valence_band_top_eV": {"300 K": [-0.16, -0.1, -0.03, 0.04], "600 K": [-0.38, -0.26, -0.14, -0.01], "900 K": [-0.62, -0.44, -0.26, -0.07]}, "conductivity_mass_in_electron_masses": {"300 K": [3.5, 3.5, 3.5, 3.5], "600 K": [3.7, 3.7, 3.7, 3.8], "900 K": [4.0, 4.0, 4.0, 4.0]}, "seebeck_mass_in_electron_masses": {"300 K": [8.1, 8.1, 8.2, 8.7], "600 K": [8.0, 8.0, 8.0, 7.9], "900 K": [6.9, 6.9, 6.9, 6.8]}, "highest_power_factor_over_relaxation_time_1e10_W_per_m_K2_s": {"300 K": 28, "600 K": 50, "900 K": 59}, "doping_at_that_power_factor_per_cm3": {"300 K": 1e+21, "600 K": 1e+21, "900 K": 1e+21}, "seebeck_coefficient_at_that_power_factor_microvolt_per_K": {"300 K": 189, "600 K": 259, "900 K": 291}, "gap_of_these_bands_eV": 4.49}, "structure": {"cell": {"a": 4.823, "c": 7.226}, "sites": [["V", "2a", 0, 0, 0], ["B", "2c", 0, 0.5, 0.25], ["O", "8g", 0.0997, 0.2727, 0.1342]], "relaxed_in": "r²SCAN", "starting_structure": "a calculated one from the Materials Project"}, "ground_state": {"method": "r²SCAN", "program": "dft", "energy_above_hull_meV_per_atom": 17, "magnetic_order": "none"}, "notes_on_the_results": {"notes": ["The bands are r²SCAN's, corrected by a fit to HSE06's own levels at 62 k-points. Near the edges the fit misses a point that is left out of it by about 3 meV, on average.", "The bands have a gap of 4.49 eV, against a gap of 3.30 eV in r²SCAN with spin–orbit coupling.", "Within 0.3 eV of their top, the valence bands have maxima at Γ (one valley, shared by 2 bands).", "The highest power factor is sought among the dopings of 10¹⁷ to 10²¹ per cm³ that give the coefficient the carriers' own sign, and leave the Fermi level within 0.5 eV of the gap. At 300, 600 and 900 K it is still rising at one of those limits.", "The remaining notes are on the crystal's structure and ground state.", "Learned potentials relaxed some other structures of this formula and put them higher, and DFT didn't calculate them, so one may still be lower."]}, "run_times": {"this_property": ["r²SCAN+SOC single point with band energies, 2 runs (6 atoms, 5×5×5 k-mesh): 8 s (bands at 67 k-points) and 16 s (bands at 196 k-points) on 16 vCPUs (Intel Xeon).", "r²SCAN+SOC single point with band energies, 2 runs (6 atoms, 5×5×5 k-mesh): 11 s (bands at 12 k-points) and 13 s (bands at 14 k-points) on 4 vCPUs (Intel Xeon).", "Gaussian-process model of a hybrid's correction to the bands, 3 runs: 2 to 3 s each on 4 vCPUs (Intel Xeon), summing to 8 s.", "HSE06+SOC single point with band energies, 2 runs (6 atoms, 4×4×4 k-mesh, light settings): 40 s (bands at 28 k-points) and 44 s (bands at 20 k-points) on 16 vCPUs (Intel Xeon).", "BoltzTraP2, band interpolation and Boltzmann transport (6 atoms, 10 bands, 243 irreducible k-points): 9 s on 4 vCPUs (Intel Xeon).", "BoltzTraP2, band interpolation and search for valleys (6 atoms, 10 bands, 243 irreducible k-points): 3 s on 4 vCPUs (Intel Xeon).", "Together these used 32 vCPU-minutes."]}}